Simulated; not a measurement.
{"formula": "LaSc3Fe", "space_group": "Pm-3m", "property": "magnetocrystalline anisotropy and orbital moments", "method": {"name": "r²SCAN with spin–orbit coupling, in the projected form, by second variation, summed by tetrahedra", "program": "dft", "known_error": "On 20 ferromagnetic metals in our tests, given their measured structures and orders, it had the measured easy direction for 16 and the anisotropy constant within a factor of two for 10, but another order can reverse its sign. r²SCAN has no unique form for spins that can tilt. On 60 random magnets with small cells, in the DFT code but with smearing, older PAW data and coarser k-meshes, the spin–orbit part in its multicollinear form, which we trust less, differed from the projected form's by a median of 21%, and had the other sign for 6. In the projected form, second variation came within 10% of self-consistent runs for 56 of the 58 of those that had both."}, "notes": ["The anisotropy is for 0 K, and includes the dipolar energy. We haven't tested the orbital moments against measurements.", "The remaining notes are on the crystal's structure and ground state.", "r²SCAN puts the magnetic metals Cr, Fe and Co too low in energy beside many of their compounds, so one that has been made can seem unstable, most of all where that element is among its competing phases.", "r²SCAN can give a metal moments that are too large, or that the real one lacks, and can choose the wrong order."], "structure": {"cell": {"a": 4.983}, "sites": [["La", "1a", 0, 0, 0], ["Sc", "3c", 0, 0.5, 0.5], ["Fe", "1b", 0.5, 0.5, 0.5]], "relaxed_in": "r²SCAN", "starting_structure": "a calculated one from the Alexandria database"}, "values": {"anisotropy_constant_MJ_per_m3": -0.19, "anisotropy_energy_meV_per_magnetic_atom": -0.15, "easy_plane_at_right_angles_to": "c", "direction_is_clear_of_the_k_point_error": true, "orbital_moments_μB": {"spins along c": {"Sc": -0.002, "Fe": 0.025}, "spins along a": {"Sc": -0.001, "Fe": 0.021}}}, "ground_state": {"method": "r²SCAN", "program": "dft", "energy_above_hull_meV_per_atom": 127, "magnetic_order": "antiferromagnetic"}, "notes_on_the_results": {"notes": ["In the calculated order, spins are opposed in 1/3 of the Fe–Fe pairs at 4.98 Å and in 2/3 at 7.05 Å. The real crystal's pattern can be another.", "Spin–orbit coupling is added to the collinear state by second variation. In r²SCAN the spin moments within atomic spheres are Sc ±0.12 and 0.00; Fe ±0.93 μB.", "The spins lie in the plane at right angles to c. Along c they cost 0.147 meV per magnetic atom more, so K = −0.190 MJ/m³, to within about 0.027 from the k-points and how they are summed. The order has less symmetry than the crystal, and this is for the domain whose spins are reversed by the shortest step along c and kept by that along a.", "In meV per magnetic atom, the energy along a less that along c is made of −0.108 from spin–orbit coupling in second variation with smearing, −0.041 from removing the smearing and +0.002 from the dipolar fields between the atoms (without a sample's shape). Half the change in each element's spin–orbit energy is La −0.117, Sc +0.031, Fe −0.024. That splits what two elements cause together equally between them, and would add up to the first part if second order were exact.", "Orbital moments are means over a site's atoms, projected on orthogonalised (Löwdin) atomic orbitals, in second variation, and positive where parallel to the atom's spin.", "The dipolar part is summed over the spin density of the run without spin–orbit coupling. It leaves out each atom's field on itself, taking an atom to be all the points that lie nearest to it. With touching spheres as the atoms, it would be +0.003 meV per magnetic atom, in place of +0.002.", "In its projected form, r²SCAN sees the spin density only along the direction that is being tested, so a tilt of the spins away from that direction has no exchange field.", "The finest k-mesh has 1,728 points. The directions' energies are summed on it by tetrahedra, which have no smearing but converge more slowly with the k-mesh. The density, the spin and orbital moments and the elements' shares have a Gaussian smearing of 0.1 eV. The PAW data and the cutoff, of 561 eV, are the defaults of the DFT code."]}, "run_times": {"this_property": ["r²SCAN single point (10 atoms, 216 k-points, spin-polarised): 77 s on 4 vCPUs (Intel Xeon).", "NumPy and SciPy, dipolar sum over the spin density: 11 s on 4 vCPUs (Intel Xeon).", "r²SCAN single point with force-theorem magnetic anisotropy, continued from the converged state (10 atoms, 216 k-points, 1,728-point k-mesh for the non-self-consistent bands, spin-polarised): 11 min on 4 vCPUs (Intel Xeon).", "Together these used 50 vCPU-minutes."]}}